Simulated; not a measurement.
{"formula": "SrPd7Sn2P2", "space_group": "C2/m", "property": "band gap", "method": {"name": "HSE06, without phonons or spin–orbit coupling, but for the values that name the coupling", "program": "dft", "known_error": "In our tests HSE06 closed several narrow gaps, of up to 0.3 eV, and an optical one of 0.75 eV. A zero can also be false where the real crystal has a lower symmetry."}, "caution": "The crystal's structure or ground state is in some doubt; see the notes after the results.", "structure": {"cell": {"a": 6.303, "b": 6.15, "c": 11.728, "beta": 92.61}, "sites": [["Sr", "2a", 0, 0, 0], ["Pd", "2b", 0, 0.5, 0], ["Pd", "4i", 0.3617, 0, 0.595], ["Pd", "8j", 0.1079, 0.2428, 0.7467], ["Sn", "4i", 0.1598, 0, 0.3951], ["P", "4i", 0.3689, 0, 0.8164]], "relaxed_in": "r²SCAN", "starting_structure": "a calculated one from the Alexandria database"}, "values": {"band_gap_eV": 0.0, "band_gap_with_spin_orbit_eV": 0.0}, "ground_state": {"method": "r²SCAN", "program": "dft", "energy_above_hull_meV_per_atom": 111, "band_gap_eV": 0.0, "band_gap_with_spin_orbit_eV": 0.0, "magnetic_order": "none"}, "notes_on_the_results": {"notes": ["When HSE06 is made self-consistent with spin–orbit coupling, there is still no gap.", "The remaining notes are on the crystal's structure and ground state.", "Started from a learned potential's guess instead, DFT relaxes the crystal into another form, with space group C2/m and 18.70 Å³ per atom, which is 5 meV per atom lower."]}, "run_times": {"this_property": ["HSE06 single point with band energies (12 atoms, 72 k-points, bands at 6 k-points): 48 s on 16 vCPUs (Intel Xeon).", "r²SCAN+SOC single point with band energies (12 atoms, 128 k-points, with a search for the band edges over many further k-points): 37 s on 16 vCPUs (Intel Xeon).", "HSE06+SOC single point with band energies (12 atoms, 72 k-points, bands at 2 k-points): 5.4 min on 32 vCPUs (Intel Xeon).", "Together these used 3.3 vCPU-hours."]}}